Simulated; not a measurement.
{"formula": "YOF", "space_group": "P2_1/c", "property": "point defect", "of": {"defect": "interstitial Y"}, "method": {"name": "r²SCAN supercell at one k-point, searched from several starting structures in PBEsol, relaxed in VASP, given its energies by single points in our DFT code, corrected for its size, and set against HSE06's band edges", "program": "VASP 6.6.1 for the supercells' structures, with our DFT code for their energies, our DFT code for the band edges and the permittivity, and pydefect 0.10.1 for the correction", "known_error": "This sort of defect wasn't checked systematically, but donors' levels deeper than 0.1 eV were 0.4 eV from measured ones on average, and anion vacancies' 0.6 eV; formation energies were 0.5 eV off for Schottky and Frenkel pairs, nearly all in halides, and a like calculation of neutral oxygen vacancies was 0.8 eV off. All those tests but the oxygen vacancies' had VASP's energies for the supercells, and not our DFT code's. The cells weren't relaxed again in our DFT code, which would usually change the energies only slightly. A capture's relaxation and emission peak are more sensitive to that."}, "notes": ["Charges from +3 to −3 were calculated, in a supercell of 72 atoms whose images lie 10.2 Å apart. There, at one mean-value k-point, away from Γ, VASP relaxed 18 defect structures with PBEsol, and then, with r²SCAN, the best at each charge that the defect held. A relaxation stops, often at its first step in the second functional, once it is predicted to gain under 4 meV more in the first or 8 meV in the second, and that gain is counted. One that runs out of steps may have up to 50 meV left. The size correction (after Kumagai and Oba) uses a static permittivity of 7.5 to 11.3 by axis.", "The remaining notes are on the crystal's structure and ground state.", "The gap in r²SCAN is typically 20 to 30% too narrow, by our tests."], "caution": "Some of these results are doubtful; see the notes after them.", "values": {"host_band_gap_eV": 6.66, "stable_charges": [3, 2, 1, 0, -2, -3], "further_charges_may_be_stable": true, "transition_levels": [{"charges": "+3/+2", "above_valence_band_eV": 3.94, "below_conduction_band_eV": 2.71}, {"charges": "+2/+1", "above_valence_band_eV": 4.49, "below_conduction_band_eV": 2.17}, {"charges": "+1/0", "above_valence_band_eV": 5.52, "below_conduction_band_eV": 1.14}, {"charges": "0/-2", "above_valence_band_eV": 5.96, "below_conduction_band_eV": 0.7}, {"charges": "-2/-3", "above_valence_band_eV": 6.59, "below_conduction_band_eV": 0.07}], "formation_energy_with_fermi_level_at_valence_band_top_eV": {"+3": -8.35, "+2": -4.4, "+1": 0.08, "0": 5.6, "-1": 11.61, "-2": 17.52, "-3": 24.12}, "formation_energy_with_fermi_level_in_mid_gap_eV": 1.64, "growth_for_these_energies": {"favours_the_defect": "most", "chemical_potentials_from_elements_at_0_K_eV": {"Y": 0.0}, "in_equilibrium_with": ["elemental Y"]}, "opposite_growth": {"chemical_potentials_from_elements_at_0_K_eV": {"Y": -8.21}, "in_equilibrium_with": ["O₂ gas at 1000 K and 1 bar", "solid Y₃O₂F₅ (structure by analogy)"], "adds_to_formation_energy_eV": 8.21}, "unpaired_electrons": {"+3": 0, "+2": 1, "+1": 2, "0": 1, "-2": 1, "-3": 0}, "capture_of_a_carrier": {"charge_before": 2, "captures": "hole", "zero_phonon_line_eV": 3.94, "relaxation_energy_eV": 1.03, "mean_phonon_energy_meV": 57, "huang_rhys_factor": 18.2, "classical_barrier_to_nonradiative_capture_eV": 2.06, "emission_peak_if_radiative_eV": 2.91, "emission_width_at_300_K_eV": 0.64}}, "structure": {"cell": {"a": 5.607, "b": 5.502, "c": 5.596, "beta": 99.7}, "sites": [["Y", "4e", 0.1953, 0.0245, 0.2863], ["O", "4e", 0.036, 0.7478, 0.51], ["F", "4e", 0.4468, 0.1868, 0.6422]], "relaxed_in": "r²SCAN", "starting_structure": "a calculated one from the Alexandria database"}, "ground_state": {"method": "r²SCAN", "program": "our DFT code", "energy_above_hull_meV_per_atom": 6, "magnetic_order": "none"}, "notes_on_the_results": {"notes": ["Aligned by the mean electrostatic potential, HSE06's valence-band top lies 0.74 eV below r²SCAN's, and its conduction-band bottom 0.32 eV above r²SCAN's, whose gap is 5.60 eV with the supercell's settings. Unless it is said below, a deep level stays put while those edges move, so its depth changes by that edge's shift.", "The formation energies and levels are from single points in our DFT code with r²SCAN, at the same k-point, on the structures that VASP relaxed: the perfect cell's and the defect's at charges of +3, +2, +1, 0, −1, −2 and −3. The elements' energies are our DFT code's too, as the chemical potentials are. The structures, the spins, the orbitals that decide which states count and the relaxation that follows a capture are VASP's. So are r²SCAN's own gap and band edges above, and the energy by which the perfect crystal traps a carrier, which therefore compares only roughly with the energies here.", "The level (0/−2) takes more than one electron at once, but there the charge −1 lies 0.04 eV higher, so near that a negative U isn't shown.", "At a charge of +3, it has 4 F at 2.15 to 2.33 Å and 3 O at 2.16 to 2.51 Å. At a charge of +2, with one unpaired electron and 81% of the atoms' spin on two Y, it has 3 O at 2.23 to 2.57 Å and 4 F at 2.23 to 2.36 Å. At a charge of +1, with two unpaired electrons and 52% of the atoms' spin on one Y, it has 3 F at 2.32 to 2.45 Å, 4 O at 2.34 to 2.56 Å and 1 Y at 2.82 Å. At a charge of 0, with one unpaired electron and 43% of the atoms' spin on one Y, it has 4 O at 2.34 to 2.56 Å, 3 F at 2.38 to 2.50 Å and 1 Y at 2.81 Å. At a charge of −2, with one unpaired electron and 43% of the atoms' spin on one Y, it has 4 O at 2.41 to 2.67 Å, 3 F at 2.42 to 2.77 Å and 2 Y at 2.86 to 2.90 Å, and 2 F atoms have moved 0.9 to 1.1 Å away from it.", "At a charge of +2 the defect can capture a hole from the valence-band top, which frees 3.94 eV. The atoms then move, by 2.0 amu^½ Å in mass-weighted distance, and give 1.03 eV to phonons, so the emission peaks at 2.91 eV. Of that relaxation, 0.43 eV is the correction for the cell's size, mostly for the ions' polarisation beyond it. The motion and its forces are only those within the cell. By the forces that set off that motion, the phonons' mean energy is 57 meV, and so the Huang–Rhys factor is 18. That makes the band 0.57 eV wide at half its height in the cold, and 0.64 eV at 300 K. The two states' parabolas cross 2.1 eV up, which is the classical barrier to capture without light. Any error in HSE06's gap passes into these energies. Stiff modes rule the phonons' mean energy, so the Huang–Rhys factor is a lower bound. The hole is taken from its band's edge, though by this method it first traps itself in this crystal, by 0.79 eV, which would lower the zero-phonon line by as much. In our tests in GaN, this method's emission peaks were 0.15 to 0.9 eV too low.", "That near the conduction-band bottom, and at so high a charge, (−2/−3) may not lie in the gap at all, given the error of the correction for the cell's size.", "F₂ and O₂ are taken as no richer than at 1000 K and 1 bar, and all else is at 0 K. With the Fermi level less than 2.78 eV above the valence-band top its energy is below zero, so it would form until it had pushed the Fermi level back.", "The size correction reaches 2.2 eV, so the energy at a charge of +3 is less sure. The level (−2/−3) lies inside r²SCAN's own conduction band, and would leave the gap if it moved with that edge to HSE06's. By this method, the last electron at a charge of −2 and −3 is bound hardly more deeply, if at all, than one that traps itself in the perfect crystal, which gains 0.60 eV with its self-interaction avoided. So it may belong or pass to the host, and those charges may not be stable. Its structure at a charge of −3 isn't described here, and may differ by bonds that are broken or made. Each charge's spin was chosen at a k-point that splits degenerate levels, and in PBEsol unless another came close there, so a higher one may be the true one. Only its likeliest places were calculated, so a lower one may have been missed. Only the nearest neighbours are listed, so longer bonds may be left out. Where Y has a partly filled d shell, its levels are less sure, since r²SCAN misplaces such a shell. HSE06 often makes so wide a gap too narrow, by a few tenths of an eV or, in the widest, by over 2 eV, so levels may lie further from one edge or both than is given, and one just inside the true gap may be missed. The edges' error also passes into the formation energies of charged states, and of those with a shallow or localised carrier.", "The remaining notes are on the crystal's structure and ground state.", "The crystal lies 6 meV per atom above another structure of this formula, a measured one (COD 2106385) in space group R-3m."]}, "run_times": {"this_property": ["Our DFT code, r²SCAN single point, 9 runs: from 8 s (12 atoms, 60 k-points) to 93 s (73 atoms, 1 k-point, spin-polarised, charged cell) on 4 vCPUs, summing to 6.3 min.", "Our DFT code, HSE06 single point with band energies (12 atoms, 36 k-points, bands at 5 k-points): 42 s on 16 vCPUs (AMD EPYC).", "Our DFT code, r²SCAN single point with band energies (12 atoms, 126 k-points, bands at 4 k-points): 10 s on 4 vCPUs (AMD EPYC).", "Our DFT code, r²SCAN DFPT Γ-point phonons, permittivity and Born charges with their ground state (12 atoms, 60 k-points, further k-points of its own for the field's response): 19 s on 16 vCPUs (AMD EPYC).", "pydefect, finite-size charge corrections, 25 runs: 2 to 3 s each on 4 vCPUs, summing to 64 s.", "Its runs, timed or not, include those on the perfect crystal, and any on an element, but not those behind its hull of competing phases."]}}